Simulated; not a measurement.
{"formula": "In2Te3", "space_group": "Cc", "property": "surface energy and band edges", "of": {"face": "(2 0 1)", "terminations": ["Te, with In (out of InTe) at 0.99 Å and Te at 1.67 Å beneath it as cut", "Te (out of InTe), with In at 0.61 Å, Te at 1.11 Å, InTe at 1.81 Å and In at 2.44 Å beneath it as cut"]}, "method": {"name": "r²SCAN+rVV10 on a slab", "program": "dft"}, "notes": ["The cut isn't flat, but goes round some atoms.", "The cut breaks 4.0 In–Te (2.83 to 2.85 Å) bonds per nm², for the two new faces together.", "The slab's two sides differ, so its energy and stress are their means, and any pair of numbers is in the order of the terminations.", "The slab is bare and stoichiometric. A learned potential (PET-OMat) chose its cut and starting positions, from which r²SCAN+rVV10 relaxed it, with its middle held.", "The values leave out spin–orbit coupling.", "The remaining notes are on the crystal's structure and ground state.", "Without spin–orbit coupling, a narrow gap in r²SCAN+rVV10 of a compound of Sb, Te, Hg or Tl can be too wide as well as too narrow.", "With spin–orbit coupling a gap in r²SCAN+rVV10 is usually too narrow, so it needn't be nearer the real one than the gap without."], "caution": "Some of these results are doubtful; see the notes after them.", "structure": {"cell": {"a": 13.137, "b": 7.614, "c": 8.373, "beta": 120.33}, "sites": [["In", "4a", 0, 0.0663, 0], ["In", "4a", 0.1612, 0.4068, 0.4978], ["Te", "4a", 0.0127, 0.4236, 0.1094], ["Te", "4a", 0.2194, 0.0806, 0.6531], ["Te", "4a", 0.3605, 0.3752, 0.1109]], "relaxed_in": "r²SCAN+rVV10", "starting_structure": "a calculated one from the Open Quantum Materials Database", "slab": {"atoms": 50, "thickness_A": 18.3, "surface_cell": {"a": 7.61, "b": 13.54, "gamma": 106.3}}}, "values": {"mean_surface_energy_J_per_m2": null, "ionisation_energy_eV": null, "electron_affinity_eV": null}, "ground_state": {"method": "r²SCAN+rVV10", "program": "dft", "energy_above_hull_meV_per_atom": 7, "magnetic_order": "none"}, "notes_on_the_results": {"notes": ["More than 3.5 Å below the face, neighbouring atoms move 0.6 Å against each other as the slab relaxes, so it may no longer be a piece of this crystal. So its figures are unreliable, and none is given as a value.", "The remaining notes are on the crystal's structure and ground state.", "The crystal lies 7 meV per atom above another structure of this formula, one from our own calculations in space group Cc too but with its atoms arranged differently."], "on_the_method": {"known_error": "None applies, since it gives no value."}}, "run_times": {"this_property": ["The learned potential PET-OMat, first guess at the structure, which DFT may not use (10 atoms): 9 s on 4 vCPUs (AMD EPYC).", "The learned potential PET-OMat, screening and relaxations of candidate slabs, 4 runs (at most 128 atoms): from 66 s (1 face) to 6.3 min (14 faces) on 16 vCPUs (AMD EPYC), summing to 10 min.", "r²SCAN+rVV10 single point, 33 runs: from 14 s (10 atoms, 120 k-points) to 8.5 min (100 atoms, 16 k-points, cell with vacuum) on 16 vCPUs (AMD EPYC), summing to 56 min.", "r²SCAN+rVV10 single point, 2 runs (10 atoms): 23 s (80 k-points) and 42 s (96 k-points) on 4 vCPUs (AMD EPYC).", "r²SCAN+rVV10 relaxation in a fixed cell, 12 runs (cell with vacuum): from 30 s (20 atoms, 9 k-points, 6 steps) to 8.9 min (100 atoms, 4 k-points, 11 steps) on 16 vCPUs (AMD EPYC), summing to 25 min.", "r²SCAN+rVV10 single point with band energies, 5 runs (cell with vacuum): from 2.4 min (30 atoms, 56 k-points, bands at 20 k-points) to 9.1 min (100 atoms, 6 k-points, bands at 14 k-points) on 16 vCPUs (AMD EPYC), summing to 21 min.", "r²SCAN+rVV10 single point with band energies, 2 runs (10 atoms, bands at 1 k-point): 15 s (48 k-points) and 21 s (60 k-points) on 4 vCPUs (AMD EPYC).", "HSE06 single point with band energies (10 atoms, 48 k-points, bands at 1 k-point): 32 s on 16 vCPUs (AMD EPYC).", "HSE06 single point, 3 runs (cell with vacuum): from 76 s (20 atoms, 9 k-points) to 2.4 min (40 atoms, 4 k-points) on 16 vCPUs (AMD EPYC), summing to 5.0 min.", "Together these used 31 vCPU-hours.", "These runs were for 6 cuts of its faces together."]}}